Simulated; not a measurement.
{"formula": "Cs2NaGeCl5", "space_group": "Cmc2_1", "property": "electric field gradients and quadrupole couplings", "method": {"name": "r²SCAN+rVV10", "program": "dft", "known_error": "In our tests on 74 crystals, 83 quadrupole couplings of various elements lay typically 10% from the measured ones, and within 25% four times in five, though small ones can be far off."}, "notes": ["The gradients are for atoms at rest. Vzz is the tensor's principal value of largest size. A coupling is the size of eQVzz/h, for the isotope's tabulated quadrupole moment Q (Stone, IAEA, INDC(NDS)-0833, 2021). A site's number counts its element's sites in the structure's order.", "The remaining notes are on the crystal's structure and ground state.", "The gap of a halide in r²SCAN+rVV10 is typically 25 to 35% too narrow, by our tests."], "caution": "Some of these results are doubtful; see the notes after them.", "structure": {"cell": {"a": 5.147, "b": 17.669, "c": 12.338}, "sites": [["Cs", "4a", 0, 0.1268, 0], ["Cs", "4a", 0, 0.1164, 0.3638], ["Na", "4a", 0, 0.2123, 0.711], ["Ge", "4a", 0, 0.4386, 0.1391], ["Cl", "4a", 0, 0.0585, 0.6572], ["Cl", "4a", 0, 0.3192, 0.0485], ["Cl", "4a", 0, 0.3087, 0.3247], ["Cl", "4a", 0, 0.36, 0.6863], ["Cl", "4a", 0, 0.498, 0.9661]], "relaxed_in": "r²SCAN+rVV10", "starting_structure": "a calculated one from the Alexandria database"}, "values": {"sites": {"Cs1": {"Vzz_1e21_V_per_m2": -9.1, "asymmetry": 0.17, "isotope": "133Cs", "quadrupole_coupling_size_MHz": 0.755, "highest_NQR_line_MHz": 0.161}, "Cs2": {"Vzz_1e21_V_per_m2": 5.57, "asymmetry": 0.98, "isotope": "133Cs", "quadrupole_coupling_size_MHz": 0.462, "highest_NQR_line_MHz": 0.089}, "Na": {"Vzz_1e21_V_per_m2": -1.17, "asymmetry": 0.99, "isotope": "23Na", "quadrupole_coupling_size_MHz": 2.93, "highest_NQR_line_MHz": 1.69}, "Ge": {"Vzz_1e21_V_per_m2": -6.94, "asymmetry": 0.14, "isotope": "73Ge", "quadrupole_coupling_size_MHz": 32.9, "highest_NQR_line_MHz": 5.47}, "Cl1": {"Vzz_1e21_V_per_m2": 10.4, "asymmetry": 0.16, "Vzz_axis": "along a (towards a neighbouring Ge)", "isotope": "35Cl", "quadrupole_coupling_size_MHz": 20.6, "highest_NQR_line_MHz": 10.3}, "Cl2": {"Vzz_1e21_V_per_m2": 13.4, "asymmetry": 0.35, "Vzz_axis": "towards a neighbouring Ge", "isotope": "35Cl", "quadrupole_coupling_size_MHz": 26.5, "highest_NQR_line_MHz": 13.5}, "Cl3": {"Vzz_1e21_V_per_m2": -3.26, "asymmetry": 0.87, "Vzz_axis": "at 63° to its shortest bond (to Na)", "isotope": "35Cl", "quadrupole_coupling_size_MHz": 6.45, "highest_NQR_line_MHz": 3.61}, "Cl4": {"Vzz_1e21_V_per_m2": 2.17, "asymmetry": 0.58, "Vzz_axis": "along b (towards a neighbouring Na)", "isotope": "35Cl", "quadrupole_coupling_size_MHz": 4.29, "highest_NQR_line_MHz": 2.26}, "Cl5": {"Vzz_1e21_V_per_m2": 13.2, "asymmetry": 0.26, "Vzz_axis": "towards a neighbouring Ge", "isotope": "35Cl", "quadrupole_coupling_size_MHz": 26.1, "highest_NQR_line_MHz": 13.2}}}, "ground_state": {"method": "r²SCAN+rVV10", "program": "dft", "energy_above_hull_meV_per_atom": 67, "magnetic_order": "none"}, "notes_on_the_results": {"notes": ["By Löwdin's projections, Cl1's p orbital along the axis of Vzz holds 1.64 electrons, and the two across it 1.89 each on average; Cl2's p orbital along the axis of Vzz holds 1.62 electrons, and the two across it 1.89 each on average; Cl5's p orbital along the axis of Vzz holds 1.63 electrons, and the two across it 1.86 each on average. These counts move charge from anions to cations, so they compare only between sites with like neighbours, and to about 0.03 electron. In our tests such counts followed large changes of a gradient, but not always those of about 10%.", "Where the asymmetry is near 1, Vzz's sign and axis say little."]}, "run_times": {"this_property": ["r²SCAN+rVV10 single point with electric field gradients (18 atoms, 96 k-points): 21 s on 16 vCPUs (Intel Xeon).", "r²SCAN+rVV10 single point (18 atoms, 96 k-points): 44 s on 16 vCPUs (Intel Xeon).", "Together these used 17 vCPU-minutes."]}}